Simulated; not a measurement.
{"formula": "TiS", "space_group": "P-6m2", "property": "Seebeck coefficient against doping and temperature", "of": {"carriers": "electrons"}, "method": {"name": "Boltzmann equation at a constant relaxation time, on r²SCAN's bands with spin–orbit coupling", "program": "The DFT code and BoltzTraP2 26.3.1", "known_error": "In our tests on six undoped semimetals at 300 K, it had the wrong sign in four, and missed the measured coefficients by 9 to 177 μV/K. Our only test on a doped crystal whose bands overlap by over 0.1 eV in r²SCAN was Cu₃SbSe₄, which is really a semiconductor, and there it missed measured coefficients by up to 340 μV/K."}, "notes": ["BoltzTraP2 interpolated the bands from 369 k-points that symmetry leaves distinct, and misses further points near the edges by about 2 meV.", "Each mass is that of one parabolic band with as many electrons and the same conductivity or Seebeck coefficient. Those are of the electrons alone, and count the undoped crystal's own among them.", "The values without an axis are for grains of all orientations side by side.", "While one sign of carrier conducts, the coefficient depends on how the relaxation time changes with energy, and not on its length. The second set of values has scattering in proportion to the density of states, which in doped crystals missed measurements by more, nearly always falling short, and sometimes had the wrong sign. Among undoped semimetals it had the measured sign in CoSi, NbP, NbAs and TaAs, but on r²SCAN's bands not in Fe₂VAl.", "Doping only moves the Fermi level in the static crystal's bands, which is crude at 10²¹ per cm³. Phonon drag and polarons are left out, and whether the crystal can be so doped or so heated isn't calculated."], "caution": "Some of these results are doubtful; see the notes after them.", "structure": {"cell": {"a": 3.266, "c": 3.212}, "sites": [["Ti", "1a", 0, 0, 0], ["S", "1d", "1/3", "2/3", 0.5]], "relaxed_in": "r²SCAN", "starting_structure": "a calculated one from the Materials Project"}, "values": {"net_doping_per_cm3": [1e+18, 1e+19, 1e+20, 1e+21], "seebeck_coefficient_microvolt_per_K": {"300 K": [12, 12, 10, -4], "600 K": [28, 27, 24, -15], "900 K": [32, 32, 27, -23]}, "seebeck_coefficient_with_scattering_by_density_of_states_microvolt_per_K": {"300 K": [22, 22, 20, 6], "600 K": [33, 33, 32, 12], "900 K": [30, 30, 29, 15]}, "seebeck_coefficient_by_axis_microvolt_per_K": {"a": {"300 K": [14, 14, 12, -9], "600 K": [35, 35, 30, -17], "900 K": [46, 46, 41, -15]}, "c": {"300 K": [8, 8, 7, 7], "600 K": [13, 13, 12, -10], "900 K": [1, 1, -2, -39]}}, "conductivity_over_relaxation_time_1e18_per_ohm_m_s": {"300 K": [35, 35, 34, 33], "600 K": [39, 39, 38, 37], "900 K": [45, 45, 45, 44]}, "conductivity_over_relaxation_time_by_axis_1e18_per_ohm_m_s": {"a": {"300 K": [33, 33, 33, 33], "600 K": [39, 38, 38, 37], "900 K": [47, 47, 46, 44]}, "c": {"300 K": [38, 38, 38, 35], "600 K": [39, 39, 39, 37], "900 K": [42, 42, 42, 43]}}, "undoped_seebeck_coefficient_microvolt_per_K": {"300 K": 12, "600 K": 28, "900 K": 32}, "undoped_seebeck_coefficient_with_scattering_by_density_of_states_microvolt_per_K": {"300 K": 22, "600 K": 33, "900 K": 30}, "undoped_seebeck_coefficient_by_axis_microvolt_per_K": {"a": {"300 K": 14, "600 K": 35, "900 K": 46}, "c": {"300 K": 8, "600 K": 13, "900 K": 1}}, "undoped_conductivity_over_relaxation_time_1e18_per_ohm_m_s": {"300 K": 35, "600 K": 39, "900 K": 45}, "undoped_conductivity_over_relaxation_time_by_axis_1e18_per_ohm_m_s": {"a": {"300 K": 33, "600 K": 39, "900 K": 47}, "c": {"300 K": 38, "600 K": 39, "900 K": 42}}, "undoped_carriers_of_each_sign_per_cm3": {"300 K": 4.2e+20, "600 K": 5.2e+20, "900 K": 7e+20}, "fermi_level_above_the_conduction_band_bottom_eV": {"300 K": [0.07, 0.07, 0.08, 0.16], "600 K": [0.06, 0.06, 0.07, 0.16], "900 K": [0.06, 0.06, 0.07, 0.15]}, "conductivity_mass_in_electron_masses": {"300 K": [1.7, 1.7, 1.7, 1.7], "600 K": [1.7, 1.7, 1.7, 1.7], "900 K": [1.6, 1.6, 1.6, 1.6]}, "seebeck_mass_in_electron_masses": {"300 K": [2.2, 2.2, 2.2, 2.1], "600 K": [2.3, 2.3, 2.3, 2.5], "900 K": [2.6, 2.6, 2.6, 2.8]}, "highest_power_factor_over_relaxation_time_1e10_W_per_m_K2_s": {"300 K": 0.042, "600 K": 0.78, "900 K": 2.3}, "doping_at_that_power_factor_per_cm3": {"300 K": 1e+21, "600 K": 1e+21, "900 K": 1e+21}, "seebeck_coefficient_at_that_power_factor_microvolt_per_K": {"300 K": -4, "600 K": -15, "900 K": -23}, "overlap_of_these_bands_eV": 0.28}, "ground_state": {"method": "r²SCAN", "program": "dft", "energy_above_hull_meV_per_atom": 0, "magnetic_order": "none"}, "notes_on_the_results": {"notes": ["The undoped crystal's own electrons and holes change the coefficient by 10 μV/K or more up to 10²¹ per cm³ at 300 K, up to 10²¹ at 600 K and up to 10²¹ at 900 K, and the second set's often at heavier doping and lower temperature too. Those values, of which some even have their sign reversed, hang on the overlap, and on giving electrons and holes the same relaxation time. r²SCAN can close a real gap. HSE06 gives these bands no gap.", "The bands have an overlap of 0.28 eV, against an overlap of 0.28 eV without spin–orbit coupling. A narrow gap or an overlap can change much with the method, and these results with it.", "Within 0.3 eV of their bottom, the conduction bands have minima at A (one valley), at a point near k = (0.33, 0.27, 0) (2 valleys, with one spin, 0.27 eV higher) and at a point near k = (0.33, 0.27, 0) (2 valleys, with one spin, 0.29 eV higher). Here k is in the reciprocal axes of the conventional cell. Valleys with a barrier of under 15 meV between them count as one. Where the coupling parts the spins, a valley that is named for a point may lie beside it.", "If the real crystal has a gap, even HSE06 may leave it too narrow or closed, since the structure was relaxed without one, which can move the bonds that set it.", "The undoped values hang on the overlap, and the coefficient above all on the assumption that electrons and holes have the same relaxation time.", "The highest power factor is sought among the dopings of 10¹⁷ to 10²¹ per cm³ that give the coefficient the carriers' own sign, and leave the Fermi level within 0.5 eV of the overlap. At 300, 600 and 900 K it is still rising at one of those limits. At 300, 600 and 900 K its coefficient is under 100 μV/K in size, so the carriers' own conduction of heat would leave a poor thermoelectric."]}, "run_times": {"this_property": ["r²SCAN+SOC single point with band energies, 3 runs (2 atoms, 13×13×13 k-mesh): from 20 s (bands at 122 k-points) to 27 s (bands at 133 k-points) on 4 vCPUs, summing to 72 s.", "BoltzTraP2, band interpolation and Boltzmann transport (2 atoms, 8 bands, 369 irreducible k-points): 16 s on 4 vCPUs (Intel Xeon).", "BoltzTraP2, band interpolation and search for valleys (2 atoms, 8 bands, 369 irreducible k-points): 10 s on 4 vCPUs (Intel Xeon).", "Together these used 6.5 vCPU-minutes."]}}